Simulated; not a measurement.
{"formula": "C10H10N4O", "space_group": "P-1", "property": "effective masses", "method": {"name": "r²SCAN+rVV10 without spin–orbit coupling or phonons, as the bare bands' conductivity masses, averaged over each edge's carriers at 300 K", "program": "The DFT code and BoltzTraP2 26.3.1"}, "notes": ["A carrier's mass is the harmonic mean over directions.", "The distance to the next band is the least at one k-point, among the states within 0.1 eV of the edge.", "A density-of-states mass gives the effective density of states at 300 K, and can lie under the conductivity mass where a band isn't parabolic.", "Values are capped at 50 mₑ. A heavier mass is only rough, and the interpolation's noise can make it far too light.", "Coordinates of k are in the reciprocal axes of the conventional cell.", "The remaining notes are on the crystal's structure and ground state.", "In a crystal of molecules, the gap in r²SCAN+rVV10 was typically 35 to 45% narrower than by G₀W₀ in our tests."], "values": {"electron_mass_mₑ": 25, "electron_masses_by_direction_mₑ": {"at 19° from [110]": 14, "at 13° from [1−10]": 26, "at 2° from the normal to the ab plane": "over 50"}, "electron_density_of_states_mass_mₑ": 13, "effective_density_of_conduction_states_at_300_K_per_cm3": 1.2e+21, "conduction_bottom_at": "zone-boundary point k = (0.5, 0, 0)", "distance_to_the_next_conduction_band_eV": 0.31, "hole_mass_mₑ": 7.6, "hole_masses_by_direction_mₑ": {"at 11° from a": 4.5, "at 11° from the normal to the ac plane": 7.4, "at 18° from c": 24}, "hole_density_of_states_mass_mₑ": 7.3, "effective_density_of_valence_states_at_300_K_per_cm3": 4.9e+20, "valence_top_at": "zone-boundary point k = (0.5, 0, −0.5)", "distance_to_the_next_valence_band_eV": 0.15}, "structure": {"cell": {"a": 6.979, "b": 7.68, "c": 9.109, "alpha": 109.13, "beta": 104.21, "gamma": 94.38}, "sites": [["C", "2i", 0.004, 0.2915, 0.1808], ["C", "2i", 0.0356, 0.0702, 0.3188], ["C", "2i", 0.0439, 0.8865, 0.8193], ["C", "2i", 0.1294, 0.4307, 0.3221], ["C", "2i", 0.1602, 0.2049, 0.4591], ["C", "2i", 0.182, 0.6176, 0.3279], ["C", "2i", 0.2053, 0.3866, 0.4621], ["C", "2i", 0.3258, 0.5385, 0.6013], ["C", "2i", 0.469, 0.9675, 0.2227], ["C", "2i", 0.4714, 0.8307, 0.7383], ["H", "2i", 0.0023, 0.0716, 0.6865], ["H", "2i", 0.0531, 0.6724, 0.9254], ["H", "2i", 0.1257, 0.6495, 0.2192], ["H", "2i", 0.1424, 0.9957, 0.9265], ["H", "2i", 0.2232, 0.1718, 0.5659], ["H", "2i", 0.3071, 0.4197, 0.8672], ["H", "2i", 0.3125, 0.3187, 0.9905], ["H", "2i", 0.3532, 0.9078, 0.107], ["H", "2i", 0.416, 0.9424, 0.3183], ["H", "2i", 0.403, 0.1044, 0.7888], ["O", "2i", 0.2216, 0.3543, 0.9097], ["N", "2i", 0.2898, 0.7568, 0.455], ["N", "2i", 0.3562, 0.7116, 0.5889], ["N", "2i", 0.4176, 0.5509, 0.7501], ["N", "2i", 0.4911, 0.2657, 0.1651]], "relaxed_in": "r²SCAN+rVV10", "starting_structure": "a measured one from the Crystallography Open Database"}, "ground_state": {"method": "r²SCAN+rVV10", "program": "dft", "energy_above_hull_meV_per_atom": 221, "magnetic_order": "none"}, "notes_on_the_results": {"notes": ["The conduction band comes within 0.02 eV of its bottom at the zone-boundary point k = (0.5, 0, −0.5) too.", "Electrons, whose edge lies at the zone-boundary point k = (0.5, 0, 0): 14.0 mₑ at 19° from [110], 26.4 at 13° from [1−10] and 110 at 2° from the normal to the ab plane, with a harmonic mean of 25.4. Their band comes within 0.02 eV of that edge at the zone-boundary point k = (0.5, 0, −0.5), where the gap counts as direct. Their density-of-states mass, with all bands and valleys, is 12.9 mₑ. At the edge's own wavevector, the next band lies 0.43 eV higher. Among the states within 0.1 eV of the edge, that vertical distance falls to about 0.31 eV.", "The remaining notes are on the crystal's structure and ground state.", "Its volume ends 8% smaller than in the measured structure from which it began. The calculation leaves out thermal and zero-point expansion."], "on_the_method": {"known_error": "We have no test on crystals of molecules or on bands as narrow as its electrons' and holes', whose masses depend strongly on the functional, and whose real carriers often hop as small polarons."}}, "run_times": {"this_property": ["r²SCAN+rVV10 single point with band energies, 6 runs (50 atoms, 36 k-points): from 10 s (bands at 1 k-point) to 73 s (bands at 320 k-points) on 16 vCPUs (Intel Xeon), summing to 3.5 min.", "BoltzTraP2, band interpolation and Boltzmann transport (50 atoms, 5 bands, 376 irreducible k-points): 6 s on 4 vCPUs (AMD EPYC).", "Together these used 57 vCPU-minutes."]}}